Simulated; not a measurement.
{"formula": "Sb2S3", "space_group": "Pnma", "property": "the band gap in LAK, TASK, mTASK or HLE17, semilocal stand-ins for a hybrid", "method": {"name": "a meta-GGA made for gaps, starting from the crystal as relaxed in r²SCAN+rVV10", "program": "VASP 6.6.1", "settings": {"functional": "HLE17"}, "run_in": "HLE17", "in_general": "Each meta-GGA is self-consistent on the ground state's structure and magnetic order, without spin–orbit coupling. In our tests against measured gaps, mean errors for s–p semiconductors and wide-gap insulators were: TASK +0.1 and −0.5 eV, mTASK +0.4 and +0.5, LAK −0.2 and −2.4, HLE17 −0.3 and −1.7, and r²SCAN −0.6 and −2.5. All were low for oxides with empty d shells, and TASK averaged −0.7 in oxides and fluorides. VASP gives the levels, and our own scripts find the band edges. Any check in GPAW calls Libxc through a wrapper of our own for LAK and HLE17, and makes some of its PAW files afresh.", "caveats": ["HLE17's authors scaled its exchange and correlation empirically, partly to match semiconductors' measured band gaps, and this crystal may have been among those used."]}, "values": {"band_gap_in_HLE17_in_eV": 1.79, "excess_of_the_least_direct_gap_over_the_band_gap_in_HLE17_in_eV": 0.07}, "structure": {"cell": {"a": 11.479, "b": 3.842, "c": 11.214}, "sites": [["Sb", "4c", 0.0289, 0.25, 0.1732], ["Sb", "4c", 0.3526, 0.25, 0.965], ["S", "4c", 0.0496, 0.25, 0.6223], ["S", "4c", 0.2046, 0.25, 0.3091], ["S", "4c", 0.376, 0.25, 0.5608]], "relaxed_in": "r²SCAN+rVV10", "starting_structure": "a measured one from the Crystallography Open Database"}, "notes_on_the_results": {"notes": ["Band gap in HLE17, by VASP, on the structure that r²SCAN+rVV10 gave: 1.79 eV, indirect, from a point near k = (0.5, 0, 0.11) to a point near k = (0, 0, 0.42). The least direct gap is 1.85 eV, at a point near k = (0, 0, 0.39). Here k is in the reciprocal axes of the conventional cell.", "Band gap in r²SCAN+rVV10 itself, by our DFT code in the ground state: 1.47 eV, indirect, from Γ to the zone-boundary point k = (0, 0, 0.5)."]}, "run_times": {"this_calculation": ["VASP, HLE17 ground state and band-edge search (20 atoms, 20 k-points): 7.0 min on 16 vCPUs (AMD EPYC)."]}}